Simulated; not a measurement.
{"formula": "BaBiO3", "space_group": "P2_1/c", "property": "point defect", "of": {"defect": "N on O's site", "site": ["O", "4e", 0.1871, 0.2455, 0.461]}, "method": {"name": "HSE06 supercell at one k-point, with the atoms held where r²SCAN left them after a search in PBEsol, and corrected for its size", "program": "VASP 6.6.1, with our DFT code for the band gap and the permittivities, and pydefect 0.10.1 for the correction", "known_error": "Only two deep acceptors' levels were checked, which were 0.06 and 0.13 eV deeper than measured."}, "notes": ["Only the nearest neighbours are listed, so longer bonds may be left out."], "caution": "Some of these results are doubtful; see the notes after them.", "values": {"host_band_gap_eV": 0.7, "stable_charges": null, "transition_levels": [{"charges": "+1/-1", "above_valence_band_eV": null, "below_conduction_band_eV": null}]}, "structure": {"cell": {"a": 6.2, "b": 6.154, "c": 10.645, "beta": 125.31}, "sites": [["Ba", "4e", 0.243, 0.0103, 0.7491], ["Bi", "2a", 0, 0, 0], ["Bi", "2d", 0.5, 0, 0.5], ["O", "4e", 0.1871, 0.2455, 0.461], ["O", "4e", 0.2127, 0.7295, 0.4616], ["O", "4e", 0.3103, 0.0071, 0.2395]], "relaxed_in": "r²SCAN", "starting_structure": "a measured one from the Crystallography Open Database"}, "ground_state": {"method": "r²SCAN", "program": "our DFT code", "energy_above_hull_meV_per_atom": 0, "magnetic_order": "none"}, "notes_on_the_results": {"notes": ["Charges from +1 to −1 were calculated, in a supercell of 80 atoms whose images lie 12.3 Å apart. There, at one mean-value k-point, away from Γ, VASP relaxed ten defect structures with PBEsol, and then, with r²SCAN, the best at each charge that the defect held. A relaxation stops, often at its first step in the second functional, once it is predicted to gain under 4 meV more in the first or 8 meV in the second, and that gain is counted. One that runs out of steps may have up to 50 meV left. The size correction (after Kumagai and Oba) uses a static permittivity of 31 to 39 by axis. Of three sites it is on the one that is lowest at a charge of −1, by 0.01 and 0.01 eV in PBEsol. Its other charges were started only there, and on another site its levels may differ.", "VASP then ran HSE06 on two of the defect's structures and on the perfect cell, with the atoms held. Those are the states that were stable in r²SCAN or might become so, and the hybrid hasn't tested any other charge. The valence-band top is the perfect cell's highest level, moved by r²SCAN's step from its k-point to the true top, and the gap of 0.7 eV is HSE06's by our DFT code. These values leave out spin–orbit coupling, which narrows the ground state's gap by 0.08 eV.", "As the Fermi level rises through the gap, the defect's charge seems to go from +1 to −1. (+1/−1) isn't settled: at a charge of 0, its hole might trap itself in so polar a crystal, and no distortion that would trap it was calculated. Whatever that state's energy, the charges +1 and −1 cross 0.35 eV above the valence-band top and 0.36 eV below the conduction-band bottom, so the acceptor level is at least that deep. The charge of +1 may not be stable at all, since the state at a charge of 0 may lie lower.", "Counting from the valence-band top, the study from r²SCAN's energies, in the same gap, has (+1/−1) unsettled at 0.53 eV.", "At a charge of −1, it has 2 Bi at 2.11 to 2.19 Å, where O had 2 Bi at 2.13 to 2.30 Å. At a charge of +1, it has 2 Bi at 2.14 to 2.18 Å, where O had 2 Bi at 2.13 to 2.30 Å.", "Not every starting structure settled in the search for a distortion that traps an electron at a charge of +1, so a lower state at a charge of 0 may have been missed.", "The remaining notes are on the crystal's structure and ground state.", "In r²SCAN, a gap as narrow as this crystal's is often half the real one, or less."]}, "run_times": {"this_property": ["Our DFT code, r²SCAN single point (20 atoms, 36 k-points): 12 s on 4 vCPUs (AMD EPYC).", "Our DFT code, r²SCAN single point (20 atoms, 108 k-points): 12 s on 16 vCPUs (AMD EPYC).", "Our DFT code, HSE06 single point with band energies (20 atoms, 48 k-points, bands at 7 k-points): 5.0 min on 16 vCPUs (AMD EPYC).", "Our DFT code, r²SCAN single point with band energies (20 atoms, 75 k-points, bands at 4 k-points): 9 s on 16 vCPUs (AMD EPYC).", "Our DFT code, r²SCAN DFPT Γ-point phonons, permittivity and Born charges with their ground state (20 atoms, 72 k-points, 384-point k-mesh for the density and further k-points of its own for the field's response): 4.7 min on 16 vCPUs (AMD EPYC).", "pydefect, finite-size charge corrections, 11 runs: 2 s each on 4 vCPUs (Intel Xeon), summing to 22 s.", "Its runs, timed or not, include those on the perfect crystal, and the semilocal search for the defect's structures."]}}